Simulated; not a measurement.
{"material": "amorphous SiO₂/largely crystalline HfO₂ with an oxide layer of 75% Ac and 25% Eu", "family": "dipole layers between amorphous silica and largely crystalline hafnia", "design": {"dopant": "Eu", "codopant": "Ac", "share": 75}, "added_cations_1e14_per_cm2": {"Ac": 5.44, "Eu": 1.81}, "method": "Learned potentials made this structure. NEP89 quenched the two films, and PET-MAD relaxed them, and then, with every mass set to 25 u, melted the middle of the stack at 5000 K, held it at 3200 K for 4.5 ps, cooled it to 1400 K in 9 ps and then to 100 K, and relaxed it. r²SCAN in VASP at 420 eV (PAW, Γ point, dipole correction) then relaxed it for up to 12 steps, towards 0.12 eV/Å. Atoms tagged 0 stayed where the potentials put them, and those tagged 2 moved as one body. A threshold shift is the vacuum step of a blank, which is the same stack with a layer of HfO₂, less this stack's. The learned potential is poor for open 4f shells, so it melted Y in place of Eu, and only the DFT relaxation tells the two apart. There Eu is trivalent, with its 4f electrons held in the core, so their levels are left out of the gap. Our DFT code has no PAW file of Eu, Gd or Yb with 4f in the core, so VASP calculated these cells. The undoped ones are our DFT code's.", "check_against_measurements": "This method missed its check: for six elements, differences between mean shifts were 0.32 V off, where 0.25 was allowed and predicting no change gives 0.44. That supports a large change's direction, and not its size. The other quantities are unchecked. No measured shift was compared for Ac. No measured shift was compared for Eu.", "limits": "There is no silicon channel, gate metal or fixed charge, and the layer was put at the interface by hand. The potentials have no explicit long-range electrostatics. PET-MAD's energies favour large dipoles more than r²SCAN's do, so it probably exaggerates differences between layers. The slab's free faces can set its gap. The melt's height is fixed by an assumed volume for each oxide, which the added thickness mostly repeats.", "note": "This is one small glass. Its step scatters from glass to glass by 0.6 to 1.2 V, depending on the layer, so only the mean of many is a prediction. A state's shares are of its weight inside VASP's PAW spheres, and another division would give other shares.", "zero_of_the_shifts": "The blank only adds HfO₂ to HfO₂, which should shift nothing, yet its vacuum step lies 0.26 ± 0.05 V from that of the stack with no layer, for an unknown cause. So the zero of these shifts is unsure by about that much, and those from the blank were mostly more negative than the measured ones.", "threshold_shift_of_all_cells_V": {"mean": -0.591, "standard_error": 0.068, "cells": 127, "mean_from_the_stack_with_no_layer": -0.326}, "r2SCAN": {"vacuum_step_hafnia_less_silica_eV": -0.73, "slab_gap_eV": 4.311, "highest_filled_state_shares": {"O": 0.93, "Si": 0.0, "Hf": 0.02, "Eu": 0.0, "Ac": 0.04}, "lowest_empty_state_shares": {"O": 0.22, "Si": 0.01, "Hf": 0.64, "Eu": 0.03, "Ac": 0.1}, "threshold_shift_V": -0.286, "largest_force_left_eV_per_angstrom": 0.06, "dopants": {"Ac": {"effective_coordination_number": 5.74, "oxygen_bond_angstrom": 2.534, "share_of_its_oxygens_on_Si": 0.48, "share_of_its_oxygens_on_Hf": 0.52}, "Eu": {"effective_coordination_number": 5.02, "oxygen_bond_angstrom": 2.297, "share_of_its_oxygens_on_Si": 0.36, "share_of_its_oxygens_on_Hf": 0.55}}, "Si_O_Si_bridges": 42, "oxygens_on_one_Si": 12, "O_O_bonds": 0}, "structure_from_the_learned_potentials": {"cell_angstrom": [10.5, 10.5, 30.0], "elements": "O Si O O O Si Si Si Si O O Si O O O O Si O O O O O O Si O Si O O O O O Si O O O O Si O O Si O O Si O Si Si O O O Si Si Si Si O Si Si O Si O O O Si Si O O O O O O O O O O Hf O O O Hf Hf Hf O O O Hf O O O O Hf Hf Hf Hf O Hf Hf O O O O O Hf Hf O O O Hf Hf Hf O O O O O O O Hf O O O O O O O Hf O O Hf Hf Hf O O Hf O O O O Hf O O O O O O Hf Eu Ac Ac O O Ac O O Ac O Ac O Ac O O O O O O Eu", "tags": "10011101111111000001100011010111011110101011100001010001110100000111000122221112212121111111212211222121222122221112111221121212211122112211221211111111111111111111", "positions_angstrom": [[3.963, 1.091, 12.322], [4.524, 10.298, 6.089], [1.972, 4.996, 6.635], [3.212, 0.074, 9.961], [2.022, 3.396, 10.555], [5.281, 1.879, 11.68], [3.104, 3.962, 7.205], [0.866, 2.566, 11.272], [6.185, 9.414, 11.212], [0.861, 8.444, 10.576], [10.039, 2.423, 10.424], [1.329, 8.305, 12.111], [2.566, 9.395, 12.299], [7.115, 5.526, 10.753], [4.598, 0.019, 7.727], [3.506, 0.895, 5.426], [0.924, 6.164, 7.1], [7.426, 4.479, 6.482], [9.435, 8.549, 8.799], [0.278, 6.048, 16.895], [6.231, 0.599, 11.224], [1.912, 10.171, 7.03], [0.801, 6.593, 8.669], [9.848, 1.529, 6.433], [0.494, 3.131, 12.728], [7.986, 6.887, 11.311], [3.828, 8.836, 5.865], [8.751, 1.393, 12.572], [4.62, 3.964, 6.538], [2.484, 4.6, 13.537], [3.842, 5.136, 11.309], [10.398, 7.549, 9.624], [3.237, 8.404, 8.383], [1.417, 1.055, 11.65], [6.42, 4.69, 15.071], [4.37, 6.424, 13.484], [2.839, 0.287, 11.494], [7.57, 10.186, 7.682], [0.405, 0.759, 16.907], [2.565, 8.672, 6.909], [0.263, 8.662, 13.244], [9.697, 3.078, 6.84], [9.686, 10.181, 17.089], [5.509, 8.978, 12.565], [3.139, 5.788, 12.67], [2.15, 1.126, 6.308], [9.974, 0.565, 7.746], [9.91, 5.659, 6.716], [6.497, 2.114, 7.069], [3.494, 3.969, 10.189], [7.138, 0.727, 6.498], [8.667, 1.666, 10.986], [8.919, 4.444, 7.188], [8.658, 4.427, 8.806], [4.135, 9.626, 9.012], [7.355, 4.23, 9.719], [5.336, 9.04, 9.874], [0.974, 4.107, 13.95], [6.092, 4.233, 8.684], [2.001, 6.857, 12.312], [2.488, 2.455, 7.204], [8.942, 10.105, 8.564], [6.124, 3.7, 7.141], [1.508, 7.546, 6.426], [8.492, 1.073, 5.654], [7.479, 8.398, 10.985], [8.64, 0.331, 10.007], [9.451, 6.698, 10.647], [3.309, 4.565, 8.67], [6.03, 0.002, 5.553], [0.724, 1.404, 5.576], [4.599, 2.789, 10.463], [3.555, 2.428, 22.756], [5.305, 3.545, 23.038], [0.058, 4.955, 22.556], [5.298, 4.916, 24.507], [6.97, 9.438, 18.856], [8.187, 7.784, 19.162], [7.132, 4.852, 20.438], [7.058, 0.962, 24.147], [7.056, 10.205, 22.565], [6.995, 1.81, 19.799], [1.804, 10.166, 24.519], [5.029, 2.486, 18.943], [7.052, 7.679, 22.748], [3.304, 1.97, 17.854], [1.889, 8.764, 16.706], [9.837, 9.122, 18.361], [1.984, 7.112, 17.72], [2.45, 0.195, 17.173], [0.1, 10.017, 20.281], [3.478, 9.444, 20.054], [3.543, 4.956, 22.556], [6.553, 10.482, 20.54], [8.808, 3.544, 23.041], [8.802, 4.918, 24.508], [1.525, 5.735, 19.278], [1.826, 10.434, 19.151], [8.81, 10.166, 24.517], [5.305, 10.166, 24.521], [5.302, 8.796, 23.048], [0.151, 4.68, 20.428], [3.552, 10.204, 22.564], [9.652, 1.121, 19.722], [0.057, 2.429, 22.758], [3.548, 6.207, 24.141], [1.806, 3.546, 23.044], [8.492, 2.25, 18.518], [0.057, 10.206, 22.56], [0.051, 7.68, 22.751], [5.309, 2.109, 24.567], [1.798, 7.359, 24.571], [6.596, 6.62, 19.669], [4.216, 4.359, 18.54], [7.384, 4.17, 18.551], [3.556, 0.959, 24.147], [1.745, 8.854, 20.982], [10.238, 3.649, 18.683], [3.142, 6.015, 16.645], [1.808, 2.108, 24.574], [5.303, 7.356, 24.569], [8.815, 3.794, 20.941], [5.28, 8.944, 20.962], [7.05, 6.209, 24.137], [9.241, 6.06, 19.59], [7.048, 4.955, 22.552], [6.08, 10.143, 17.073], [8.803, 8.797, 23.044], [0.057, 0.957, 24.148], [8.782, 3.374, 16.574], [5.889, 0.291, 15.195], [9.155, 5.084, 17.58], [7.059, 2.43, 22.754], [8.798, 7.358, 24.568], [5.834, 8.302, 16.241], [1.875, 3.819, 20.921], [1.801, 8.797, 23.044], [3.551, 7.679, 22.757], [4.714, 0.774, 20.089], [3.426, 7.575, 19.173], [1.802, 4.917, 24.518], [8.806, 2.109, 24.574], [8.841, 8.91, 20.81], [0.051, 6.21, 24.141], [6.085, 5.149, 13.033], [9.419, 7.24, 14.794], [0.456, 0.677, 14.245], [1.117, 3.061, 15.164], [7.53, 2.848, 10.561], [5.589, 6.01, 17.039], [4.252, 9.931, 17.844], [8.305, 0.588, 17.219], [1.962, 3.805, 17.287], [6.115, 1.919, 17.366], [7.156, 2.328, 15.02], [5.382, 3.884, 20.779], [4.27, 9.053, 14.452], [8.103, 6.816, 17.252], [10.459, 5.296, 14.151], [7.84, 6.602, 12.898], [5.871, 2.885, 12.804], [9.531, 9.507, 15.628], [2.606, 0.345, 15.142], [3.476, 5.421, 20.364]]}, "structure_after_r2SCAN": {"cell_angstrom": [10.5, 10.5, 30.0], "elements": "O Si O O O Si Si Si Si O O Si O O O O Si O O O O O O Si O Si O O O O O Si O O O O Si O O Si O O Si O Si Si O O O Si Si Si Si O Si Si O Si O O O Si Si O O O O O O O O O O Hf O O O Hf Hf Hf O O O Hf O O O O Hf Hf Hf Hf O Hf Hf O O O O O Hf Hf O O O Hf Hf Hf O O O O O O O Hf O O O O O O O Hf O O Hf Hf Hf O O Hf O O O O Hf O O O O O O Hf Eu Ac Ac O O Ac O O Ac O Ac O Ac O O O O O O Eu", "tags": "10011101111111000001100011010111011110101011100001010001110100000111000122221112212121111111212211222121222122221112111221121212211122112211221211111111111111111111", "positions_angstrom": [[3.909, 1.055, 12.313], [4.524, 10.298, 6.089], [1.972, 4.996, 6.635], [3.206, 0.046, 9.966], [2.009, 3.306, 10.47], [5.232, 1.809, 11.653], [3.104, 3.962, 7.205], [0.832, 2.506, 11.189], [6.157, 9.352, 11.189], [0.838, 8.438, 10.57], [10.015, 2.35, 10.32], [1.297, 8.239, 12.104], [2.522, 9.343, 12.288], [7.116, 5.514, 10.729], [4.598, 0.019, 7.727], [3.506, 0.895, 5.426], [0.924, 6.164, 7.1], [7.426, 4.479, 6.482], [9.435, 8.549, 8.799], [0.091, 5.755, 16.898], [6.188, 0.541, 11.194], [1.912, 10.171, 7.03], [0.801, 6.593, 8.669], [9.848, 1.529, 6.433], [0.409, 3.127, 12.596], [7.984, 6.855, 11.315], [3.828, 8.836, 5.865], [8.748, 1.33, 12.515], [4.62, 3.964, 6.538], [2.437, 4.484, 13.448], [3.829, 5.06, 11.29], [10.384, 7.538, 9.627], [3.237, 8.404, 8.383], [1.364, 0.999, 11.612], [6.368, 4.553, 15.104], [4.298, 6.325, 13.504], [2.79, 0.238, 11.497], [7.57, 10.186, 7.682], [0.266, 0.552, 16.933], [2.565, 8.672, 6.909], [0.23, 8.558, 13.239], [9.697, 3.078, 6.84], [9.532, 9.981, 17.055], [5.434, 8.874, 12.497], [3.098, 5.702, 12.638], [2.15, 1.126, 6.308], [9.974, 0.565, 7.746], [9.91, 5.659, 6.716], [6.497, 2.114, 7.069], [3.483, 3.906, 10.169], [7.138, 0.727, 6.498], [8.646, 1.64, 10.944], [8.919, 4.444, 7.188], [8.658, 4.427, 8.806], [4.135, 9.626, 9.012], [7.353, 4.223, 9.72], [5.355, 9.005, 9.812], [0.92, 4.02, 13.86], [6.092, 4.233, 8.684], [1.994, 6.792, 12.229], [2.488, 2.455, 7.204], [8.942, 10.105, 8.564], [6.124, 3.7, 7.141], [1.508, 7.546, 6.426], [8.492, 1.073, 5.654], [7.474, 8.361, 10.98], [8.596, 0.296, 9.992], [9.445, 6.667, 10.632], [3.309, 4.565, 8.67], [6.03, 0.002, 5.553], [0.724, 1.404, 5.576], [4.585, 2.718, 10.415], [3.436, 2.043, 22.634], [5.186, 3.16, 22.915], [-0.06, 4.57, 22.433], [5.18, 4.531, 24.384], [6.815, 9.091, 18.787], [8.02, 7.453, 19.066], [7.028, 4.544, 20.337], [6.939, 0.577, 24.024], [6.937, 9.82, 22.442], [6.859, 1.433, 19.673], [1.685, 9.781, 24.396], [4.846, 2.16, 18.889], [6.934, 7.294, 22.625], [3.103, 1.648, 17.902], [1.711, 8.478, 16.634], [9.68, 8.832, 18.261], [1.773, 6.83, 17.652], [2.287, -0.1, 17.132], [-0.018, 9.641, 20.19], [3.359, 9.116, 19.931], [3.425, 4.571, 22.433], [6.413, 10.143, 20.446], [8.69, 3.159, 22.918], [8.683, 4.533, 24.385], [1.332, 5.527, 19.277], [1.678, 10.072, 19.1], [8.692, 9.781, 24.394], [5.187, 9.782, 24.398], [5.184, 8.412, 22.925], [0.022, 4.383, 20.34], [3.433, 9.819, 22.441], [9.571, 0.778, 19.708], [-0.061, 2.044, 22.636], [3.43, 5.822, 24.018], [1.687, 3.161, 22.921], [8.441, 1.959, 18.554], [-0.062, 9.821, 22.437], [-0.067, 7.295, 22.628], [5.19, 1.724, 24.444], [1.679, 6.974, 24.448], [6.414, 6.292, 19.576], [4.085, 4.042, 18.47], [7.264, 3.821, 18.496], [3.438, 0.574, 24.024], [1.636, 8.47, 20.883], [10.11, 3.385, 18.621], [2.916, 5.714, 16.605], [1.689, 1.723, 24.452], [5.184, 6.971, 24.446], [8.686, 3.41, 20.83], [5.145, 8.593, 20.865], [6.932, 5.824, 24.014], [9.011, 5.71, 19.561], [6.929, 4.57, 22.429], [5.931, 9.891, 17.054], [8.685, 8.412, 22.921], [-0.061, 0.572, 24.025], [8.676, 3.017, 16.562], [5.809, 0.001, 15.168], [8.964, 4.761, 17.511], [6.941, 2.045, 22.631], [8.68, 6.974, 24.445], [5.661, 8.072, 16.228], [1.726, 3.486, 20.812], [1.682, 8.412, 22.922], [3.432, 7.294, 22.634], [4.59, 0.434, 20.044], [3.306, 7.276, 19.024], [1.683, 4.532, 24.395], [8.688, 1.724, 24.451], [8.726, 8.527, 20.722], [-0.068, 5.826, 24.018], [6.072, 5.069, 13.053], [9.365, 7.115, 14.853], [0.288, 0.586, 14.18], [1.021, 2.924, 15.038], [7.52, 2.832, 10.542], [5.374, 5.814, 17.037], [4.082, 9.647, 17.807], [8.136, 0.338, 17.279], [1.813, 3.5, 17.246], [5.818, 1.595, 17.277], [6.936, 2.109, 15.055], [5.294, 3.522, 20.696], [4.156, 8.883, 14.409], [7.962, 6.528, 17.207], [10.449, 5.243, 14.069], [7.848, 6.55, 12.895], [5.837, 2.794, 12.778], [9.353, 9.424, 15.549], [2.451, 0.156, 15.148], [3.368, 5.185, 20.264]]}, "run_times": ["melt and quench of 2 cells with the learned potential PET-MAD, 64 runs (164 atoms): 3,180 to 7,196 s each on 4 vCPUs (AMD EPYC).", "r²SCAN relaxation in VASP, 128 runs (164 atoms): 1,221 to 12,076 s each on 16 vCPUs (AMD EPYC, Intel Xeon).", "HSE06 single point in VASP, 4 runs (164 atoms): 1,514 to 2,201 s each on 16 vCPUs (AMD EPYC)."]}